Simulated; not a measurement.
{"formula": "Ti6RuTe2", "space_group": "P-62m", "property": "orbital make-up of the electronic states", "method": {"name": "r²SCAN, with Löwdin's projections of the states", "program": "our DFT code", "known_error": "In our tests on 61 crystals, our DFT code and VASP agreed within 0.05 eV on a centre and 1 point on a share nine times in ten, but another choice of orbitals often changes a share by 10 to 60% of itself, and typically moves a centre by 0.1 eV, or by 0.3 for an early metal's d and 0.7 for a metal's p."}, "notes": ["Our DFT code projects the states on free atoms' orbitals, made orthogonal by Löwdin's method, and our own script averages over energy, so counts and shares are approximate.", "A shell's centre is the mean energy of the middle 80% of its filled states, over all its element's atoms, and its marks are the means around their 10% and 90% points. Its count includes its share of the bonds, so a formally empty shell has one too.", "Energies are from the Fermi level, and states are counted down to −12 eV, or −17 for Ti 3d, Te 5s and Te 5p. A shell may have gaps between its marks, so its centre is a mean and needn't be a level. Weight in a distant band can pull a mark far out, and the centre too.", "Densities of states are of both spins, and are converged to about 5%, except beside narrow peaks and in dips. Those at the Fermi level are averaged over about 0.1 eV, so beside a steep edge they take in its tail.", "The rest of the states lies in shells that aren't named, such as most elements' outer s, or in no orbital, as between the atoms. Most metals' empty p shells aren't projected on, so their neighbours' counts and shares take in part of that weight.", "These states are calculated without spin–orbit coupling, which would split Te 5p."], "values": {"filled_shells": {"Ti 3d": {"electrons_per_atom": 3.0, "centre_eV": -1.63, "lower_mark_eV": -4.6, "upper_mark_eV": -0.2}, "Ru 4d": {"electrons_per_atom": 7.3, "centre_eV": -2.88, "lower_mark_eV": -3.5, "upper_mark_eV": -1.3}, "Te 5s": {"electrons_per_atom": 1.6, "centre_eV": -13.36, "lower_mark_eV": -14.1, "upper_mark_eV": -10.7}, "Te 5p": {"electrons_per_atom": 4.3, "centre_eV": -5.3, "lower_mark_eV": -6.8, "upper_mark_eV": -2.8}}, "states_at_the_fermi_level_per_eV_per_atom": 0.85, "mean_states_per_eV_per_atom_in_ranges_from_the_fermi_level": {"−1.5 to 0 eV": 0.98, "−0.3 to 0 eV": 1.13, "0 to 0.3 eV": 0.89, "0 to 1.5 eV": 1.17}, "shares_at_the_fermi_level_percent": {"Ti 3d": 86, "Ru 4d": 6, "Te 5p": 1, "the rest": 7}, "states_at_the_fermi_level_per_eV_per_atom_of_its_element": {"Ti 3d": 1.1, "Ru 4d": 0.44, "Te 5s": 0.007, "Te 5p": 0.035}}, "structure": {"cell": {"a": 7.343, "c": 3.436}, "sites": [["Ti", "3f", 0.4008, 0, 0], ["Ti", "3g", 0.7518, 0, 0.5], ["Ru", "1a", 0, 0, 0], ["Te", "2d", "1/3", "2/3", 0.5]], "relaxed_in": "r²SCAN", "starting_structure": "a calculated one from the Open Quantum Materials Database"}, "ground_state": {"method": "r²SCAN", "program": "our DFT code", "energy_above_hull_meV_per_atom": 110, "magnetic_order": "none"}, "notes_on_the_results": {"notes": ["Within 1.5 eV of the Fermi level the density of states, per eV and atom and averaged over about 0.1 eV, is highest (1.88) at +1.05 eV. Within 1.5 eV of the Fermi level it is lowest (0.62) at +0.40 eV."]}, "run_times": {"this_property": ["Our DFT code, r²SCAN single point with density of states (9 atoms, 360 k-points, 2,299-point k-mesh for the density of states): 23 s on 16 vCPUs (AMD EPYC)."]}}